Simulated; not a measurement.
{"formula": "C11H14OS", "space_group": "P-1", "property": "orbital make-up of the electronic states", "method": {"name": "r²SCAN+rVV10, with Löwdin's projections of the states", "program": "our DFT code", "known_error": "In our tests on 61 crystals, our DFT code and VASP agreed within 0.05 eV on a centre and 1 point on a share nine times in ten, but another choice of orbitals often changes a share by 10 to 60% of itself, and typically moves a centre by 0.1 eV, or by 0.3 for an early metal's d and 0.7 for a metal's p."}, "notes": ["Our DFT code projects the states on free atoms' orbitals, made orthogonal by Löwdin's method, and our own script averages over energy, so counts and shares are approximate.", "A shell's centre is the mean energy of the middle 80% of its filled states, over all its element's atoms, and its marks are the means around their 10% and 90% points. Its count includes its share of the bonds, so a formally empty shell has one too.", "What a shell has below the lowest energy that is counted, as in the 2s bands of N, O and F, is left out, so its count can be short.", "Energies are from the valence-band top, and states are counted down to −12 eV. A shell may have gaps between its marks, so its centre is a mean and needn't be a level. Weight in a distant band can pull a mark far out, and the centre too.", "The shares of the highest filled and the lowest empty state are means over any states that are degenerate with them. Those within 0.3 eV can differ, since a flatter band nearby can outweigh that state.", "The rest of the states lies in shells that aren't named, such as most elements' outer s, or in no orbital, as between the atoms.", "The remaining notes are on the crystal's structure and ground state.", "In a crystal of molecules, the gap in r²SCAN+rVV10 was typically 35 to 45% narrower than by G₀W₀ in our tests."], "values": {"filled_shells": {"C 2p": {"electrons_per_atom": 2.9, "centre_eV": -5.33, "lower_mark_eV": -8.9, "upper_mark_eV": -2.0}, "H 1s": {"electrons_per_atom": 0.7, "centre_eV": -5.77, "lower_mark_eV": -9.6, "upper_mark_eV": -3.5}, "O 2p": {"electrons_per_atom": 4.6, "centre_eV": -4.07, "lower_mark_eV": -7.6, "upper_mark_eV": -1.1}, "S 3p": {"electrons_per_atom": 4.0, "centre_eV": -3.0, "lower_mark_eV": -7.0, "upper_mark_eV": -0.3}}, "shares_within_0.3_eV_of_the_valence_band_top_percent": {"S 3p": 60, "C 2p": 35, "H 1s": 4, "the rest": 1}, "shares_within_0.3_eV_of_the_conduction_band_bottom_percent": {"C 2p": 65, "O 2p": 17, "H 1s": 11, "S 3p": 1, "the rest": 6}, "shares_of_the_highest_filled_state_percent": {"S 3p": 61, "C 2p": 34, "H 1s": 4, "the rest": 1}, "shares_of_the_lowest_empty_state_percent": {"C 2p": 60, "O 2p": 20, "H 1s": 13, "the rest": 6}}, "structure": {"cell": {"a": 6.934, "b": 7.101, "c": 11.488, "alpha": 87.89, "beta": 80.37, "gamma": 61.31}, "sites": [["C", "2i", -0.0033, 0.271, 0.4235], ["C", "2i", 0.0932, 0.2055, 0.1997], ["C", "2i", 0.1087, 0.1116, 0.3198], ["C", "2i", 0.2079, 0.0331, 0.1006], ["C", "2i", 0.2254, 0.2147, 0.701], ["C", "2i", 0.3177, 0.9394, 0.8572], ["C", "2i", 0.3245, 0.987, 0.7367], ["C", "2i", 0.4155, 0.7253, 0.8887], ["C", "2i", 0.4255, 0.8174, 0.6517], ["C", "2i", 0.4777, 0.3958, 0.317], ["C", "2i", 0.4822, 0.4408, 0.1981], ["H", "2i", 0.0183, 0.8078, 0.495], ["H", "2i", 0.0838, 0.6919, 0.8053], ["H", "2i", 0.044, 0.3007, 0.7299], ["H", "2i", 0.0971, 0.35, 0.4295], ["H", "2i", 0.1674, 0.6039, 0.5906], ["H", "2i", 0.1299, 0.9305, 0.1059], ["H", "2i", 0.1659, 0.3136, 0.1948], ["H", "2i", 0.2594, 0.2207, 0.6053], ["H", "2i", 0.2948, 0.3017, 0.7405], ["H", "2i", 0.3845, 0.9346, 0.1056], ["H", "2i", 0.4125, 0.6869, 0.9807], ["H", "2i", 0.3995, 0.527, 0.3836], ["H", "2i", 0.4061, 0.6069, 0.174], ["H", "2i", 0.4257, 0.8551, 0.5591], ["O", "2i", 0.2094, 0.9186, 0.3315], ["S", "2i", 0.1815, 0.1606, 0.9606]], "relaxed_in": "r²SCAN+rVV10", "starting_structure": "a measured one from the Crystallography Open Database"}, "ground_state": {"method": "r²SCAN+rVV10", "program": "our DFT code", "energy_above_hull_meV_per_atom": 120, "magnetic_order": "none"}, "notes_on_the_results": {"notes": ["The remaining notes are on the crystal's structure and ground state.", "Its volume ends 9% smaller than in the measured structure from which it began. The calculation leaves out thermal and zero-point expansion."]}, "run_times": {"this_property": ["Our DFT code, r²SCAN+rVV10 single point with density of states (54 atoms, 60 k-points, 450-point k-mesh for the density of states): 2.3 min on 16 vCPUs (AMD EPYC)."]}}